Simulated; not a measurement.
{"formula": "C15H18N2O4", "space_group": "P-1", "property": "refractive index and optical absorption", "method": {"name": "r²SCAN+rVV10 by independent particles, moved to HSE06's gap, without excitons, local fields, phonons or spin–orbit coupling", "program": "dft", "known_error": "In our tests on three crystals of molecules or rare-gas atoms the refractive index was 6 to 9% too high, partly because their relaxed cells are denser than the measured ones."}, "notes": ["Local fields, which are strong in a molecule or a molecular ion, would lower the index most along its bonds, and can halve the birefringence, though they hardly changed a carbonate's.", "The onsets rest on HSE06's gap, which is too narrow in such crystals, and leave out excitons, which lower a real edge and so take back much of that error, or reverse it. In our two tests, that gap lay 0.3 and 0.4 eV above the measured edge of absorption.", "Coordinates of k are in the reciprocal axes of the conventional cell."], "caution": "The crystal's structure or ground state is in some doubt; see the notes after the results.", "values": {"refractive_index_at_long_wavelengths": 1.87, "electronic_permittivity": 3.48, "refractive_index_at_589_nm": 2.09, "refractive_index_at_589_nm_by_polarisation": {"at 24° from b": 1.52, "at 31° from a": 1.85, "at 45° from c": 2.7}, "birefringence_at_long_wavelengths": 0.723, "birefringence_at_589_nm": 1.184, "abbe_number": null, "onset_of_direct_absorption_at_1_per_μm_eV": 2.74, "onset_above_band_gap_eV": 0.08, "onset_of_direct_absorption_at_10_per_μm_eV": 2.8, "direct_absorption_at_589_nm_per_μm": 0, "efficiency_of_an_ideal_solar_cell_0.5_μm_thick_by_direct_absorption_percent": 6.6}, "structure": {"cell": {"a": 6.583, "b": 10.736, "c": 10.844, "alpha": 65.45, "beta": 84.1, "gamma": 80.9}, "sites": [["C", "2i", 0.0205, 0.0557, 0.1457], ["C", "2i", 0.025, 0.9113, 0.3722], ["C", "2i", 0.0341, 0.2151, 0.9041], ["C", "2i", 0.0484, 0.1524, 0.4963], ["C", "2i", 0.0603, 0.6791, 0.2088], ["C", "2i", 0.0759, 0.8353, 0.9698], ["C", "2i", 0.1227, 0.7546, 0.5712], ["C", "2i", 0.1334, 0.6588, 0.7166], ["C", "2i", 0.2567, 0.1246, 0.4391], ["C", "2i", 0.2609, 0.6204, 0.1957], ["C", "2i", 0.2708, 0.4701, 0.4308], ["C", "2i", 0.2799, 0.7748, 0.9594], ["C", "2i", 0.3205, 0.3549, 0.0573], ["C", "2i", 0.3491, 0.2071, 0.7763], ["C", "2i", 0.3717, 0.6679, 0.0688], ["H", "2i", 0.0218, 0.3575, 0.6939], ["H", "2i", 0.0166, 0.5885, 0.7452], ["H", "2i", 0.1039, 0.7171, 0.7799], ["H", "2i", 0.1289, 0.4273, 0.4344], ["H", "2i", 0.1758, 0.0109, 0.1287], ["H", "2i", 0.1728, 0.4201, 0.0373], ["H", "2i", 0.24, 0.5546, 0.4642], ["H", "2i", 0.2484, 0.133, 0.3358], ["H", "2i", 0.2841, 0.5974, 0.7384], ["H", "2i", 0.2861, 0.1853, 0.699], ["H", "2i", 0.296, 0.2468, 0.092], ["H", "2i", 0.3612, 0.1958, 0.436], ["H", "2i", 0.3259, 0.0203, 0.5009], ["H", "2i", 0.3603, 0.8157, 0.8615], ["H", "2i", 0.3841, 0.3893, 0.4936], ["H", "2i", 0.3568, 0.3176, 0.7415], ["H", "2i", 0.3978, 0.3687, 0.1346], ["H", "2i", 0.5023, 0.1508, 0.7988], ["O", "2i", 0.2254, 0.8601, 0.361], ["O", "2i", 0.2305, 0.1573, 0.9008], ["O", "2i", 0.3644, 0.5169, 0.2971], ["O", "2i", 0.4352, 0.3987, 0.9317], ["N", "2i", 0.0726, 0.9875, 0.7351], ["N", "2i", 0.2862, 0.7606, 0.4887]], "relaxed_in": "r²SCAN+rVV10", "starting_structure": "a measured one from the Crystallography Open Database"}, "ground_state": {"method": "r²SCAN+rVV10", "program": "dft", "energy_above_hull_meV_per_atom": 263, "magnetic_order": "none"}, "notes_on_the_results": {"notes": ["Every transition is moved up by 0.66 eV, which makes the least direct gap 2.67 eV, as in HSE06. That is also its band gap, to within 0.02 eV.", "The transition across r²SCAN+rVV10's least direct gap, at the zone-boundary point k = (0, 0.5, 0), is forbidden or nearly so: its Kane energy 2|p|²/m is under 0.01 eV. The first transition at that point whose mean Kane energy is 1 eV or more lies 0.18 eV higher.", "Some polarisation reaches 1 per μm at 2.72 eV, and at 2.82 eV all of them do, a spread of 0.10 eV. The first polarisation lies at 52° from c and the last at 34° from b, 84° apart.", "Up to 10 eV, the mean ε₂, smoothed by 0.1 eV, has 6 peaks, of which the lowest in energy and the most prominent are 10 at 2.9 eV, 1.9 at 3.7 eV, 1.5 at 5.2 eV and 2.6 at 6.8 eV.", "The mean index rises by 0.4222 from 656 to 486 nm, for an Abbe number of 2.6, which doesn't count, since the crystal absorbs at or near those wavelengths.", "Sunlight (AM1.5G) offers 4.5 mA/cm² above the band gap of 2.65 eV, of which a film 500 nm thick on a mirror, with no reflection at its front, absorbs 3.1. With only the radiative loss of a perfect absorber with that gap, a film's efficiency would be 6.6%.", "The remaining notes are on the crystal's structure and ground state.", "In our tests on crystals of molecules, so narrow a gap in r²SCAN+rVV10 was typically 25 to 40% narrower than HSE06's, which may itself be too narrow."]}, "run_times": {"this_property": ["HSE06 single point with band energies (78 atoms, 18 k-points, bands at 8 k-points): 68 s on 32 vCPUs (Intel Xeon).", "r²SCAN+rVV10 single point with independent-particle optics (78 atoms, 36 k-points, 18-point k-mesh for the optics, 288 bands, k·p interpolation between the k-points): 96 s on 16 vCPUs (Intel Xeon).", "r²SCAN+rVV10 single point with independent-particle optics (78 atoms, 36 k-points, 1 k-point for the optics, 98 empty bands): 83 s on 16 vCPUs (Intel Xeon).", "Together these used 84 vCPU-minutes."]}}